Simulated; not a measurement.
{"formula": "BaSrCeCrO6", "space_group": "P1", "property": "effective masses", "method": {"name": "r²SCAN+U without spin–orbit coupling or phonons, as the bare bands' conductivity masses, averaged over each edge's carriers at 300 K", "program": "The DFT code and BoltzTraP2 26.3.1"}, "notes": ["A carrier's mass is the harmonic mean over directions.", "The distance to the next band is the least at one k-point, among the states within 0.1 eV of the edge.", "The moments are held in their order, which a real crystal may have lost at 300 K. Another order, even of nearly the same energy, can halve or double a heavy mass.", "Values are capped at 50 mₑ. A heavier mass is only rough, and the interpolation's noise can make it far too light.", "These masses can depend strongly on the U, and with the same U two codes differed by a quarter in one of our tests. Real carriers in such a crystal may hop as small polarons, which are left out.", "The remaining notes are on the crystal's structure and ground state.", "r²SCAN+U can choose the wrong magnetic order, or give one to a crystal that really has none.", "With a U, an order of the d orbitals can distort a crystal far more than it really does."], "caution": "Some of these results are doubtful; see the notes after them.", "values": {"electron_mass_mₑ": 2.1, "electron_masses_by_direction_mₑ": {"at 20° from [1−10]": 1.2, "at 19° from [110]": 1.6, "normal to the ab plane": "over 50"}, "electron_density_of_states_mass_mₑ": 3.4, "effective_density_of_conduction_states_at_300_K_per_cm3": 1.6e+20, "distance_to_the_next_conduction_band_of_its_spin_eV": 1.28, "hole_mass_mₑ": 11, "hole_masses_by_direction_mₑ": {"at 6° from [01−1]": 9.4, "at 27° from the normal to the ab plane": 11, "at 22° from a": 14}, "hole_density_of_states_mass_mₑ": 9.0, "effective_density_of_valence_states_at_300_K_per_cm3": 6.8e+20, "distance_to_the_next_valence_band_of_its_spin_eV": 0.0}, "structure": {"cell": {"a": 5.789, "b": 5.822, "c": 5.837, "alpha": 119.88, "beta": 119.32, "gamma": 90.37}, "sites": [["Ba", "1a", 0, 0, 0], ["Sr", "1a", 0.4966, 0.5003, 0.9899], ["Ce", "1a", 0.2509, 0.7484, 0.4996], ["Cr", "1a", 0.7536, 0.2499, 0.5005], ["O", "1a", 0.0118, 0.0571, 0.5102], ["O", "1a", 0.0169, 0.5103, 0.9758], ["O", "1a", 0.4946, 0.4608, 0.5118], ["O", "1a", 0.4957, 0.9803, 0.0249], ["O", "1a", 0.5582, 0.0257, 0.5407], ["O", "1a", 0.914, 0.4876, 0.4436]], "relaxed_in": "r²SCAN+U (U = 1 eV on Ce and 1 eV on Cr)", "starting_structure": "a calculated one from the Alexandria database"}, "ground_state": {"method": "r²SCAN+U", "program": "dft", "energy_above_hull_meV_per_atom": 77, "magnetic_order": "antiferromagnetic"}, "notes_on_the_results": {"notes": ["Electrons: 1.24 mₑ at 20° from [1−10], 1.56 at 19° from [110] and 980 normal to the ab plane, with a harmonic mean of 2.07. Their density-of-states mass, with all bands and valleys, is 3.39 mₑ. At the edge's own wavevector, the next band of its spin lies 1.38 eV higher. Among the states within 0.1 eV of the edge, that vertical distance falls to about 1.28 eV.", "The gap of these bands, 0.80 eV, is well under HSE06's, 2.37, but HSE06 can overstate the gaps of such compounds, so either may be the nearer.", "The conduction band may be cerium's 4f, which r²SCAN misplaces.", "The magnetic cell is twice as large as the crystal's primitive cell. That folds the bands, so the next band can be the same one, brought from another wavevector.", "The remaining notes are on the crystal's structure and ground state.", "The crystal's structure is within 0.1 Å of space group Cm.", "The crystal's relaxation began in space group F-43m with 10 atoms in the primitive cell, and didn't keep that symmetry.", "In our tests on oxides of tetravalent or pentavalent Cr, so narrow a gap in r²SCAN with a U was typically a quarter of HSE06's. So it may be several times too narrow, though the only one that we could set against measurement was too wide."], "on_the_method": {"known_error": "We have no test on magnets or on bands as narrow as its holes', whose masses depend strongly on the functional and the U, and whose real carriers often hop as small polarons."}}, "run_times": {"this_property": ["r²SCAN+U single point with band energies, 5 runs (20 atoms, 150 k-points, spin-polarised): from 4.4 min (bands at 98 k-points) to 8.6 min (bands at 320 k-points) on 16 vCPUs (Intel Xeon), summing to 34 min.", "BoltzTraP2, band interpolation and Boltzmann transport (20 atoms, 10 bands, 622 irreducible k-points): 7 s on 4 vCPUs (Intel Xeon).", "Together these used 9.2 vCPU-hours."]}}